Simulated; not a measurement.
{"formula": "MnZn15", "space_group": "P-6m2", "property": "Bader charges", "method": {"name": "r²SCAN, with Bader's analysis of the density", "program": "our DFT code", "known_error": "In our tests on over 100 crystals, our DFT code's and VASP's mean charges of an element differed by 0.01 e in the median, and by about 0.3 e at most, in perchlorates, where our DFT code's match a calculation with all the electrons."}, "notes": ["Sites are numbered by element in the order of the structure's list, and are given only where an element's atoms differ by 0.05 e or more.", "A Bader charge is not an oxidation state: in a salt it's usually smaller, and in an alloy it also counts how the atoms share the space.", "Our own script averages the atoms' charges, and gives any maximum of the density on a bond between two like atoms of a non-metal or metalloid to those atoms.", "Electrons between the atoms, as in an electride, count as an atom's unless the density has a maximum there.", "The remaining notes are on the crystal's structure and ground state.", "r²SCAN can give a metal moments that are too large, or that the real one lacks, and can choose the wrong order."], "structure": {"cell": {"a": 5.502, "c": 8.575}, "sites": [["Mn", "1a", 0, 0, 0], ["Zn", "1b", 0, 0, 0.5], ["Zn", "2h", "1/3", "2/3", 0.2492], ["Zn", "3j", 0.5015, 0.4985, 0], ["Zn", "3k", 0.5, 0.5, 0.5], ["Zn", "6n", 0.8347, 0.1653, 0.2497]], "relaxed_in": "r²SCAN", "starting_structure": "a calculated one from the Alexandria database"}, "values": {"mean_charges_e": {"Mn": 0.41, "Zn": -0.03}, "charges_of_unlike_sites_e": {"Zn1": -0.01, "Zn2": 0.03, "Zn3": -0.06, "Zn4": -0.01, "Zn5": -0.04}, "mean_basin_volumes_Å3": {"Mn": 13.0, "Zn": 14.1}}, "ground_state": {"method": "r²SCAN", "program": "our DFT code", "energy_above_hull_meV_per_atom": 7, "magnetic_order": "ferromagnetic"}, "run_times": {"this_property": ["Our DFT code, r²SCAN single point with Bader charges (16 atoms, 1,152 k-points, spin-polarised): 96 s on 16 vCPUs (AMD EPYC)."]}}